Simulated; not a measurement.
{"formula": "LiFePO4", "space_group": "Pnma", "property": "relaxed structure and ground state", "method": {"name": "B3LYP", "program": "dft", "in_general": "The crystal is relaxed with density functional theory in a plane-wave PAW code, using B3LYP, a hybrid functional that was fitted to molecules, with a fifth of exact exchange, with spin. DFT starts from a learned potential's guess (PET-MAD or PET-OMat) where that lies near the starting structure, and from the starting structure too where the guess goes far. A few collinear magnetic orders are tried wherever a moment survives, and the relaxation keeps the starting symmetry unless such an order lowers it. All this is at 0 K, for perfectly ordered crystals, without zero-point energy, spin–orbit coupling, a Hubbard U or long-range dispersion forces. Here r²SCAN relaxes each crystal first and searches its magnetic orders. B3LYP then relaxes it again on a coarser k-mesh, and its energy is corrected to the usual mesh by the change that r²SCAN shows between the two. In HSE06, where we tested it, that leaves an error of about 2 meV per atom in an insulator, and up to 20 in a metal. Where both functionals give a crystal no moments and a gap of over 0.15 eV, and r²SCAN shows that the coarser mesh displaces its structure, that is corrected in the same way."}, "values": {"volume_Å3_per_atom": 10.64, "density_g_per_cm3": 3.52, "formation_energy_eV_per_atom": -2.327, "band_gap_eV": 4.08, "least_direct_gap_eV": 4.12, "magnetic_order": "antiferromagnetic", "net_spin_moment_μB_per_formula_unit": 0.0, "largest_atomic_spin_moment_μB": 3.44}, "structure": {"cell": {"a": 10.447, "b": 6.037, "c": 4.725}, "sites": [["Li", "4a", 0, 0, 0], ["Fe", "4c", 0.2169, 0.25, 0.4744], ["P", "4c", 0.4047, 0.25, 0.9197], ["O", "4c", 0.0408, 0.25, 0.7062], ["O", "4c", 0.4034, 0.25, 0.2422], ["O", "8d", 0.1657, 0.5468, 0.2885]], "relaxed_in": "B3LYP", "starting_structure": "a measured one from the Crystallography Open Database", "before_relaxation": {"space_group": "Pnma", "cell": {"a": 10.336, "b": 6.006, "c": 4.693}, "sites": [["Li", "4a", 0, 0, 0], ["Fe", "4c", 0.2178, 0.25, 0.4749], ["P", "4c", 0.4051, 0.25, 0.9184], ["O", "4c", 0.0426, 0.25, 0.7055], ["O", "4c", 0.4029, 0.25, 0.2431], ["O", "8d", 0.1657, 0.5468, 0.285]]}}, "measured": ["Measured at 293 K: a = 10.336 Å, b = 6.006 Å and c = 4.693 Å (Janssen et al., Chemistry of Materials, 2013; COD 4001845). The relaxed volume is 2.3% larger. In the measured cell, the relaxed fractional coordinates put every atom within 0.02 Å of its measured place."], "notes_on_the_results": {"notes": ["Relaxed LiFePO₄: space group Pnma, 28 atoms in the primitive cell, 10.64 Å³ per atom, 3.52 g/cm³", "Neighbours: Li has 6 O (2 at 2.09, 2 at 2.19 and 2 at 2.22 Å) [LiO₆ octahedron, angles 70 to 110°]. Fe has 6 O at 2.07 to 2.28 Å [FeO₆ octahedron, uneven bonds, angles 65 to 120°]. P has 4 O (1 at 1.52, 1 at 1.54 and 2 at 1.56 Å). O1 has 1 P at 1.54 Å, 2 Li at 2.09 Å and 1 Fe at 2.14 Å. O2 has 1 P at 1.52 Å, 2 Li at 2.19 Å and 1 Fe at 2.24 Å. O3 has 1 P at 1.56 Å, 2 Fe at 2.07 and 2.28 Å and 1 Li at 2.22 Å. The shortest Li–Li distance is 3.02 Å, Li–Fe 3.32 Å and Fe–Fe 3.90 Å.", "Formation energy: −2.327 eV per atom, from bcc Li (space group Im-3m), ferromagnetic bcc Fe (space group Im-3m), black P (space group Cmce; measured enthalpies start from red P or else from white P, which lies higher) and O₂ molecules.", "Magnetism: antiferromagnetic, with no net moment. Spins are opposed in all of the Fe–Fe pairs at 3.90 Å and in none at 4.72 Å. The spins form alternating (010) layers, 3.0 Å apart. The moments within atomic spheres, whose radii are about 0.4 of each atom's shortest bond and so grow with it, are Fe ±3.44 μB. r²SCAN searched the magnetic orders from 14 collinear starts, and its best with opposed spins was then relaxed in B3LYP, as were parallel spins. In B3LYP it lies 15.0 meV per Fe below them. In r²SCAN itself, the best order with opposed spins lies 20 meV per Fe below parallel spins.", "r²SCAN had relaxed the crystal to 10.29 Å³ per atom.", "Band gap (B3LYP): 4.08 eV, indirect, from the zone-boundary point k = (0, 0.5, 0.5) to Γ. The least direct gap is 4.12 eV, at Γ. On this structure r²SCAN's gap is 1.35 eV, and direct, at the zone-boundary point k = (0, 0.5, 0.5). Here k is in the reciprocal axes of the conventional cell."]}, "run_times": {"this_calculation": ["The learned potential PET-OMat, first guess at the structure, which DFT may not use (28 atoms): 9 s on 4 vCPUs (Intel Xeon).", "r²SCAN single point, 13 runs (28 atoms): from 8 s (24 k-points, light settings) to 78 s (16 k-points, spin-polarised) on 4 vCPUs, summing to 7.7 min.", "r²SCAN single point, 12 runs (spin-polarised): from 12 s (56 atoms, 12 k-points, light settings) to 61 s (28 atoms, 126 k-points) on 16 vCPUs, summing to 5.8 min.", "r²SCAN relaxation (28 atoms, 36 k-points, spin-polarised, 8 steps): 49 s on 16 vCPUs (AMD EPYC).", "B3LYP single point, 4 runs (28 atoms, 16 k-points, spin-polarised): 2.0 to 2.5 min each on 16 vCPUs (AMD EPYC), summing to 9.2 min.", "PBEsol+U single point, 4 runs (28 atoms, 12 k-points, spin-polarised): 13 to 76 s each on 4 vCPUs, summing to 2.7 min.", "PBEsol+U search for the lowest filling of the orbitals, 2 runs (28 atoms, 12 k-points, spin-polarised, light settings): 46 to 84 s each on 4 vCPUs.", "B3LYP relaxation, 2 runs (28 atoms, 16 k-points, spin-polarised, 5 steps): 12 to 18 min each on 16 vCPUs.", "r²SCAN single point with band energies, 2 runs (28 atoms, 126 k-points, spin-polarised): 57 s (bands at 36 k-points) and 74 s (bands at 74 k-points) on 16 vCPUs (AMD EPYC).", "B3LYP single point with band energies (28 atoms, 30 k-points, bands at 4 k-points, spin-polarised): 3.9 min on 16 vCPUs (AMD EPYC).", "Together these used 15 vCPU-hours."]}}